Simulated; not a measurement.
{"material": "amorphous SiO₂/largely crystalline HfO₂ with an oxide layer of 50% P and 50% Yb, at 3.6×10¹⁴ cations/cm²", "family": "thinner and thicker dipole layers between amorphous silica and largely crystalline hafnia", "design": {"dopant": "P", "codopant": "Yb", "share": 50, "cations": 4}, "added_cations_1e14_per_cm2": {"P": 1.81, "Yb": 1.81}, "method": "Learned potentials made this structure. NEP89 quenched the two films, and PET-MAD relaxed them, and then, with every mass set to 25 u, melted the middle of the stack at 5000 K, held it at 3200 K for 4.5 ps, cooled it to 1400 K in 9 ps and then to 100 K, and relaxed it. r²SCAN in VASP at 420 eV (PAW, Γ point, dipole correction) then relaxed it for up to 12 steps, towards 0.12 eV/Å. Atoms tagged 0 stayed where the potentials put them, and those tagged 2 moved as one body. A threshold shift is the vacuum step of a blank, which is the same stack with a layer of HfO₂, less this stack's. The learned potential is poor for open 4f shells, so it melted Lu in place of Yb, and only the DFT relaxation tells the two apart. There Yb is trivalent, with its 4f electrons held in the core, so their levels are left out of the gap. In trials with P alone, at eight cations a cell, no chain of bonds joined the silica to the hafnia in 3 of 16 cells. The shift of such a cell is that of two separate faces with the oxide between them, and not of a bonded gate stack. Our DFT code has no PAW file of Eu, Gd or Yb with 4f in the core, so VASP calculated these cells. The undoped ones are our DFT code's. The blank's layer has as many cations as this one. What HSE06 adds to the blank is taken from a blank with eight. No cell was tested for whether bonds still join the silica to the hafnia.", "check_against_measurements": {"summary": "At these doses this method failed its check, on La, Al and Y. With 4 cations their shifts from the blank were 0.165 V off (root mean square), where predicting no shift gives 0.166, and with 12 they were 0.37 V off, against 0.29. From the stack with no layer, which wasn't the check's zero, they were 0.05 and 0.20 V off. At both doses the three came out in the measured order, and differences between them were 0.04 and 0.31 V off, against 0.26 and 0.47 for predicting none. The measured values were interpolated or scaled from other doses. The other elements, and the gap, thickness and energy, are unchecked.", "properties": {}}, "limits": "There is no silicon channel, gate metal or fixed charge, and the layer was put at the interface by hand. The potentials have no explicit long-range electrostatics. PET-MAD's energies favour large dipoles more than r²SCAN's do, so it probably exaggerates differences between layers. The slab's free faces can set its gap. The melt's height is fixed by an assumed volume for each oxide, which the added thickness mostly repeats.", "zero_of_the_shifts": "The blank only adds HfO₂ to HfO₂, which should shift nothing, yet its vacuum step lies 0.21 ± 0.05 V from that of the stack with no layer, for an unknown cause. So the zero of these shifts is unsure by about that much, and those from the blank were mostly more negative than the measured ones. This layer's mean shift is negative from the blank and positive from the stack with no layer, so the calculation doesn't show which way it moves a threshold.", "cells": 126, "threshold_shift_V": {"mean": -0.205, "standard_error": 0.078}, "added_thickness_angstrom": {"mean": 1.638, "standard_error": 0.025}, "slab_gap_r2SCAN_plus_HSE06_opening_eV": {"mean": 4.908, "standard_error": 0.074}, "energy_per_cation_from_crystalline_oxide_eV": {"mean": -0.301, "standard_error": 0.064}, "single_cells_shifts_V": [0.32, -1.78, 0.84, 0.96, -0.26, 0.09, -0.31, 2.16, 0.03, -0.04, -0.25, 1.76, -1.7, -0.08, -1.27, -0.33, 0.26, -0.66, 0.69, 0.96, -0.85, -1.21, 0.56, 0.12, -0.49, -0.01, 0.21, -1.59, 0.99, 0.84, 0.32, -0.35, 0.83, 0.29, -0.17, -1.33, 1.21, -1.13, -0.71, 0.59, 0.5, -0.49, -0.49, -0.57, 0.38, -1.0, -0.31, -0.84, -1.18, -1.14, 0.15, -0.48, -1.71, 0.42, 0.2, -0.32, 0.22, -0.69, 0.45, -1.11, -1.27, 1.41, -0.8, 0.24, 0.73, -0.53, 0.01, -0.38, -0.51, 0.7, -0.83, -0.93, 0.18, -1.17, -0.43, -0.28, -1.6, -0.76, -0.78, -0.6, -1.2, 2.34, 0.41, 0.4, 0.4, 0.0, -0.19, -0.31, -0.61, 0.41, 0.19, -1.33, 0.42, -0.26, 0.12, -1.2, -0.56, 1.88, -0.62, 0.38, 0.58, 1.08, -2.47, -1.11, 0.6, -0.72, -1.65, -2.01, 0.2, 0.12, -0.6, -1.36, 0.62, 0.83, 0.19, -1.68, 0.41, -0.22, -0.73, -0.82, 0.89, 0.27, -1.46, -0.79, -0.69, 0.12], "report": "Means over 126 cells, each ± its standard error. Learned potentials melted, quenched and relaxed them, and r²SCAN relaxed their middles further.\nLeft out: 2 because the gap was under 0.2 eV.\nThreshold shift from the blank: −0.21 ± 0.08 V. Single cells scatter by 0.88 V, with quartiles of −0.79, −0.25 and +0.39 V.\nThat is a dipole of −0.15 ± 0.06 D for each added cation, counted positive where the hafnia's side is positive.\nFrom the stack with no layer, the shift would be +0.01 ± 0.09 V. At this dose that zero came nearer the measurements, on the three elements that were compared. The two zeros give opposite signs here.\nFormal ionic charges on the same atoms, with no electronic screening, would give −0.01 ± 0.28 V from the blank.\nNo measured shift was compared for P.\nNo measured shift was compared for Yb.\nP: effective coordination number 3.9, with P–O bonds of 1.53 Å. Of its oxygens, 17% also bind Si and 63% Hf. Its depths have a standard deviation of 1.3 Å.\nYb: effective coordination number 4.8, with Yb–O bonds of 2.17 Å. Of its oxygens, 39% also bind Si and 57% Hf. Its depths have a standard deviation of 1.6 Å.\nAgainst the stack with no layer, Si–O–Si bridges change by −0.2 ± 0.2 a cell, and oxygens on just one Si by +0.4 ± 0.4. Against the blank, whose HfO₂ itself opens about two bridges, they change by +1.4 ± 0.2 and −2.7 ± 0.4.\nThickness added to the stack with no layer: +1.64 ± 0.02 Å. The melt was held 1.59 Å taller, by an assumed 43.7 Å³ for each added cation with its oxygen, so this thickness mostly repeats an input.\nGap of the whole slab: 4.91 ± 0.07 eV, against 5.13 in the blank. It is r²SCAN's mean of 3.80 eV, plus the 1.11 eV that HSE06 adds in 4 of the cells.\nIn r²SCAN the highest filled state lies 93% on O, with 35% in the two unmelted outer layers. In r²SCAN the lowest empty state lies 72% on Hf, 20% on O, 5% on Si, with 63% in the two unmelted outer layers. A state's shares are of its weight inside VASP's PAW spheres, and another division would give other shares.\nEnergy to take in a cation from P₂O₅ (space group 62, relaxed in r²SCAN in VASP) and Yb₂O₃ (space group 206, relaxed in r²SCAN in VASP): −0.30 ± 0.06 eV. It includes what the fast quench leaves in the glass.\nThe learned potential is poor for open 4f shells, so it melted Lu in place of Yb, and only the DFT relaxation tells the two apart. There Yb is trivalent, with its 4f electrons held in the core, so their levels are left out of the gap.\nIn trials with P alone, at eight cations a cell, no chain of bonds joined the silica to the hafnia in 3 of 16 cells. The shift of such a cell is that of two separate faces with the oxide between them, and not of a bonded gate stack.\nour DFT code has no PAW file of Eu, Gd or Yb with 4f in the core, so VASP calculated these cells. The undoped ones are our DFT code's.\nThe blank's layer has as many cations as this one. What HSE06 adds to the blank is taken from a blank with eight. No cell was tested for whether bonds still join the silica to the hafnia.\nr²SCAN's root mean square force on the melted atoms was 0.25 eV/Å before it relaxed them. The largest force left in a cell has a median of 0.13 eV/Å, and is at most 1.48.", "run_times": ["melt and quench of 2 cells with the learned potential PET-MAD, 64 runs (156 atoms): 1,892 to 5,159 s each on 4 vCPUs (AMD EPYC, Intel Xeon).", "r²SCAN relaxation in VASP, 128 runs (156 atoms): 728 to 9,802 s each on 16 vCPUs (AMD EPYC, Intel Xeon).", "HSE06 single point in VASP, 4 runs (156 atoms): 1,035 to 1,265 s each on 16 vCPUs (AMD EPYC, Intel Xeon)."]}